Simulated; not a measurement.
{"formula": "Hf3FeB7", "space_group": "Cmcm", "property": "orbital make-up of the electronic states", "method": {"name": "r²SCAN, with Löwdin's projections of the states", "program": "our DFT code", "known_error": "In our tests on 61 crystals, our DFT code and VASP agreed within 0.05 eV on a centre and 1 point on a share nine times in ten, but another choice of orbitals often changes a share by 10 to 60% of itself, and typically moves a centre by 0.1 eV, or by 0.3 for an early metal's d and 0.7 for a metal's p."}, "notes": ["Our DFT code projects the states on free atoms' orbitals, made orthogonal by Löwdin's method, and our own script averages over energy, so counts and shares are approximate.", "A shell's centre is the mean energy of the middle 80% of its filled states, over all its element's atoms, and its marks are the means around their 10% and 90% points. Its count includes its share of the bonds, so a formally empty shell has one too.", "Energies are from the Fermi level, and states are counted down to −12 eV, or −17 for Hf 5d and B 2p. A shell may have gaps between its marks, so its centre is a mean and needn't be a level. Weight in a distant band can pull a mark far out, and the centre too.", "Densities of states are of both spins, and are converged to about 5%, except beside narrow peaks and in dips. Those at the Fermi level are averaged over about 0.1 eV, so beside a steep edge they take in its tail.", "The rest of the states lies in shells that aren't named, such as most elements' outer s, or in no orbital, as between the atoms. Most metals' empty p shells aren't projected on, so their neighbours' counts and shares take in part of that weight.", "These states are calculated without spin–orbit coupling, which would split Hf 5d.", "The remaining notes are on the crystal's structure and ground state.", "r²SCAN puts the magnetic metals Cr, Fe and Co too low in energy beside many of their compounds, so one that has been made can seem unstable, most of all where that element is among its competing phases.", "r²SCAN can give a metal moments that are too large, or that the real one lacks, and can choose the wrong order."], "values": {"filled_shells": {"Hf 5d": {"electrons_per_atom": 3.0, "centre_eV": -3.92, "lower_mark_eV": -9.5, "upper_mark_eV": -0.9}, "Fe 3d": {"electrons_per_atom": 6.8, "centre_eV": -2.67, "lower_mark_eV": -5.6, "upper_mark_eV": -0.7}, "B 2p": {"electrons_per_atom": 2.5, "centre_eV": -5.3, "lower_mark_eV": -10.2, "upper_mark_eV": -2.4}}, "states_at_the_fermi_level_per_eV_per_atom": 0.27, "mean_states_per_eV_per_atom_in_ranges_from_the_fermi_level": {"−1.5 to 0 eV": 0.27, "−0.3 to 0 eV": 0.23, "0 to 0.3 eV": 0.27, "0 to 1.5 eV": 0.26}, "shares_at_the_fermi_level_percent": {"Hf 5d": 40, "Fe 3d": 36, "B 2p": 21, "the rest": 3}, "states_at_the_fermi_level_per_eV_per_atom_of_its_element": {"Hf 5d": 0.4, "Fe 3d": 1.08, "B 2p": 0.09}}, "structure": {"cell": {"a": 3.247, "b": 14.677, "c": 8.915}, "sites": [["Hf", "4c", 0, 0.2471, 0.25], ["Hf", "8f", 0, 0.1062, 0.5549], ["Fe", "4c", 0, 0.0488, 0.25], ["B", "4c", 0, 0.4419, 0.25], ["B", "8f", 0, 0.2735, 0.5331], ["B", "8f", 0, 0.3686, 0.6519], ["B", "8f", 0, 0.4835, 0.5938]], "relaxed_in": "r²SCAN", "starting_structure": "a calculated one from the Alexandria database"}, "ground_state": {"method": "r²SCAN", "program": "our DFT code", "energy_above_hull_meV_per_atom": 83, "magnetic_order": "antiferromagnetic"}, "notes_on_the_results": {"notes": ["Within 1.5 eV of the Fermi level the density of states, per eV and atom and averaged over about 0.1 eV, is highest (0.43) at −1.45 eV. It stays above half of that from −1.63 to −0.88 eV, which reaches beyond those 1.5 eV. Within 1.5 eV of the Fermi level it is lowest (0.19) at −0.75 eV."]}, "run_times": {"this_property": ["Our DFT code, r²SCAN single point with density of states (44 atoms, 120 k-points, 792-point k-mesh for the density of states, spin-polarised): 27 min on 16 vCPUs (Intel Xeon)."]}}